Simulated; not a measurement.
{"formula": "Ni4CuZn5", "space_group": "P4/mmm", "property": "orbital make-up of the electronic states", "method": {"name": "r²SCAN, with Löwdin's projections of the states", "program": "our DFT code", "known_error": "In our tests on 61 crystals, our DFT code and VASP agreed within 0.05 eV on a centre and 1 point on a share nine times in ten, but another choice of orbitals often changes a share by 10 to 60% of itself, and typically moves a centre by 0.1 eV, or by 0.3 for an early metal's d and 0.7 for a metal's p."}, "notes": ["Our DFT code projects the states on free atoms' orbitals, made orthogonal by Löwdin's method, and our own script averages over energy, so counts and shares are approximate.", "A shell's centre is the mean energy of the middle 80% of its filled states, over all its element's atoms, and its marks are the means around their 10% and 90% points. Its count includes its share of the bonds, so a formally empty shell has one too.", "In our tests against measurement (in arXiv:1505.05245 and arXiv:2007.11150), r²SCAN put the d states of Zn and Cd 1.6 to 3.2 eV too high.", "Energies are from the Fermi level, and states are counted down to −12 eV, or −17 for Zn 3d. A shell may have gaps between its marks, so its centre is a mean and needn't be a level. Weight in a distant band can pull a mark far out, and the centre too.", "Densities of states are of both spins, and are converged to about 5%, except beside narrow peaks and in dips. Those at the Fermi level are averaged over about 0.1 eV, so beside a steep edge they take in its tail."], "caution": "Some of these results are doubtful; see the notes after them.", "values": {"filled_shells": {"Ni 3d": {"electrons_per_atom": 9.1, "centre_eV": -1.8, "lower_mark_eV": -3.4, "upper_mark_eV": -0.9}, "Cu 3d": {"electrons_per_atom": 9.8, "centre_eV": -3.45, "lower_mark_eV": -4.7, "upper_mark_eV": -2.6}, "Zn 3d": {"electrons_per_atom": 10.0, "centre_eV": -7.53, "lower_mark_eV": -8.0, "upper_mark_eV": -6.8}}, "states_at_the_fermi_level_per_eV_per_atom": 0.32, "mean_states_per_eV_per_atom_in_ranges_from_the_fermi_level": {"−1.5 to 0 eV": 1.21, "−0.3 to 0 eV": 0.32, "0 to 0.3 eV": 0.32, "0 to 1.5 eV": 0.32}, "shares_at_the_fermi_level_percent": {"Ni 3d": 50, "Cu 3d": 2, "Zn 3d": 2, "the rest": 47}, "states_at_the_fermi_level_per_eV_per_atom_of_its_element": {"Ni 3d": 0.4, "Cu 3d": 0.078, "Zn 3d": 0.01}}, "structure": {"cell": {"a": 2.69, "c": 16.236}, "sites": [["Ni", "2g", 0, 0, 0.2047], ["Ni", "2g", 0, 0, 0.4016], ["Cu", "1a", 0, 0, 0], ["Zn", "1d", 0.5, 0.5, 0.5], ["Zn", "2h", 0.5, 0.5, 0.1065], ["Zn", "2h", 0.5, 0.5, 0.3035]], "relaxed_in": "r²SCAN", "starting_structure": "a calculated one from the Alexandria database"}, "ground_state": {"method": "r²SCAN", "program": "our DFT code", "energy_above_hull_meV_per_atom": 3, "magnetic_order": "none"}, "notes_on_the_results": {"notes": ["Within 1.5 eV of the Fermi level the density of states, per eV and atom and averaged over about 0.1 eV, is highest (2.91) at −1.20 eV. It stays above half of that from −1.53 to −0.93 eV, which reaches beyond those 1.5 eV. Within 1.5 eV of the Fermi level it is lowest (0.23) at the upper end of that range.", "The rest of the states lies in shells that aren't named, such as most elements' outer s, or in no orbital, as between the atoms. At the Fermi level it is so large that the named shells are a poor description. Most metals' empty p shells aren't projected on, so their neighbours' counts and shares take in part of that weight."]}, "run_times": {"this_property": ["Our DFT code, r²SCAN single point with density of states (10 atoms, 507 k-points, 2,304-point k-mesh for the density of states): 17 s on 16 vCPUs (AMD EPYC)."]}}